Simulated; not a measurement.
{"formula": "C11H23N3OS2", "space_group": "P-1", "property": "Bader charges", "method": {"name": "r²SCAN+rVV10, with Bader's analysis of the density", "program": "our DFT code", "known_error": "In our tests on over 100 crystals, our DFT code's and VASP's mean charges of an element differed by 0.01 e in the median, and by about 0.3 e at most, in perchlorates, where our DFT code's match a calculation with all the electrons."}, "notes": ["Sites are numbered by element in the order of the structure's list, and are given only where an element's atoms differ by 0.05 e or more.", "A Bader charge is not an oxidation state: in a salt it's usually smaller, and in an alloy it also counts how the atoms share the space.", "Our own script averages the atoms' charges, and gives any maximum of the density on a bond between two like atoms of a non-metal or metalloid to those atoms.", "The remaining notes are on the crystal's structure and ground state.", "In a crystal of molecules, the gap in r²SCAN+rVV10 was typically 35 to 45% narrower than by G₀W₀ in our tests."], "values": {"mean_charges_e": {"C": 0.28, "H": 0.09, "O": -1.18, "N": -1.12, "S": -0.26}, "charges_of_unlike_sites_e": {"C1": 0.25, "C2": 0.33, "C3": 0.25, "C4": 0.25, "C5": 0.11, "C6": 0.54, "C7": 0.35, "C8": 0.34, "C9": -0.03, "C10": 0.34, "C11": 0.34, "H1": 0.48, "H2": 0.06, "H3": 0.04, "H4": 0.06, "H5": 0.1, "H6": 0.03, "H7": 0.58, "H8": 0.01, "H9": 0.06, "H10": 0.06, "H11": 0.03, "H12": 0.07, "H13": 0.04, "H14": 0.08, "H15": 0.04, "H16": 0.0, "H17": 0.0, "H18": 0.05, "H19": 0.03, "H20": 0.04, "H21": 0.05, "H22": 0.04, "H23": 0.04, "N1": -1.08, "N2": -1.04, "N3": -1.25, "S1": -0.34, "S2": -0.17}, "mean_basin_volumes_Å3": {"C": 7.9, "H": 5.9, "O": 17.7, "N": 9.8, "S": 30.7}}, "structure": {"cell": {"a": 7.664, "b": 9.414, "c": 9.45, "alpha": 85.45, "beta": 77.4, "gamma": 85.66}, "sites": [["C", "2i", 0.0053, 0.1997, 0.1767], ["C", "2i", 0.1267, 0.6685, 0.7946], ["C", "2i", 0.1819, 0.9149, 0.6076], ["C", "2i", 0.2358, 0.9451, 0.8499], ["C", "2i", 0.243, 0.7549, 0.2402], ["C", "2i", 0.2451, 0.4418, 0.4258], ["C", "2i", 0.2942, 0.4926, 0.2665], ["C", "2i", 0.3259, 0.7899, 0.6], ["C", "2i", 0.349, 0.3514, 0.9122], ["C", "2i", 0.3539, 0.8047, 0.8446], ["C", "2i", 0.4543, 0.3539, 0.7561], ["H", "2i", 0.0101, 0.0207, 0.772], ["H", "2i", 0.0558, 0.1873, 0.061], ["H", "2i", 0.0928, 0.6054, 0.7133], ["H", "2i", 0.0754, 0.8946, 0.5533], ["H", "2i", 0.1163, 0.1997, 0.2316], ["H", "2i", 0.1199, 0.6009, 0.8948], ["H", "2i", 0.1217, 0.282, 0.5361], ["H", "2i", 0.1384, 0.5145, 0.4824], ["H", "2i", 0.1676, 0.9663, 0.9607], ["H", "2i", 0.1793, 0.4903, 0.2165], ["H", "2i", 0.2058, 0.356, 0.9139], ["H", "2i", 0.2364, 0.017, 0.5642], ["H", "2i", 0.3094, 0.7172, 0.5203], ["H", "2i", 0.3116, 0.0367, 0.8009], ["H", "2i", 0.3323, 0.7482, 0.9518], ["H", "2i", 0.3624, 0.4457, 0.4745], ["H", "2i", 0.3762, 0.4439, 0.9651], ["H", "2i", 0.4046, 0.4233, 0.2113], ["H", "2i", 0.3842, 0.2541, 0.9732], ["H", "2i", 0.4115, 0.449, 0.6957], ["H", "2i", 0.4345, 0.2591, 0.7036], ["H", "2i", 0.4608, 0.8284, 0.5678], ["H", "2i", 0.495, 0.8278, 0.8111], ["O", "2i", 0.1887, 0.3008, 0.4361], ["N", "2i", 0.0964, 0.9288, 0.7646], ["N", "2i", 0.311, 0.7111, 0.7419], ["N", "2i", 0.3536, 0.6377, 0.2513], ["S", "2i", 0.0216, 0.7336, 0.2347], ["S", "2i", 0.3201, 0.9214, 0.2276]], "relaxed_in": "r²SCAN+rVV10", "starting_structure": "a measured one from the Crystallography Open Database"}, "ground_state": {"method": "r²SCAN+rVV10", "program": "our DFT code", "energy_above_hull_meV_per_atom": 150, "magnetic_order": "none"}, "run_times": {"this_property": ["Our DFT code, r²SCAN+rVV10 single point with Bader charges (80 atoms, 60 k-points): 49 s on 16 vCPUs (Intel Xeon)."]}}